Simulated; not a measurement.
{"formula": "CaPd2Sb", "space_group": "Pnma", "property": "Mössbauer parameters", "of": {"nucleus": "121Sb"}, "method": {"name": "r²SCAN", "program": "dft", "known_error": "In our tests its isomer shifts missed 16 measured ones by 0.5 mm/s on average, and its quadrupole couplings missed 83 measured ones of various elements, three of them Sb's, by 10% in the median."}, "notes": ["The parameters are for atoms at rest. Velocities are for the γ ray of 37.13 keV. The coupling is eQVzz, for the ground level's tabulated quadrupole moment Q of −543 mb (Stone, IAEA, INDC(NDS)-0833, 2021).", "The isomer shift is against InSb, from the density at the nucleus by a straight line that is fitted to the measured shifts of 16 sites. In our tests that line put InSb itself at +0.47 mm/s, and not at zero. How well it ranks similar crystals hasn't been tested.", "Spin–orbit coupling is left out, which can move the gradients at and beside Sb. In our tests it moved some heavy elements' by next to nothing, and Bi's in Bi₂Se₃ by over half."], "caution": "The crystal's structure or ground state is in some doubt; see the notes after the results.", "values": {"sites": {"Sb": {"isomer_shift_mm_per_s": 2.13, "quadrupole_coupling_mm_per_s": -6.34, "Vzz_1e21_V_per_m2": 14.5, "asymmetry": 0.29, "Vzz_axis": "along a"}}}, "structure": {"cell": {"a": 7.626, "b": 7.204, "c": 6.131}, "sites": [["Ca", "4c", 0.0227, 0.25, 0.1606], ["Pd", "8d", 0.1751, 0.0513, 0.5737], ["Sb", "4c", 0.3742, 0.25, 0.8386]], "relaxed_in": "r²SCAN", "starting_structure": "a calculated one from the Alexandria database"}, "ground_state": {"method": "r²SCAN", "program": "dft", "energy_above_hull_meV_per_atom": 0, "magnetic_order": "none"}, "notes_on_the_results": {"notes": ["By Löwdin's projections, Sb's valence shell holds 1.51 s and 3.70 p electrons, of which the p orbital along the axis of Vzz holds 1.14 electrons, and the two across it 1.28 each on average. These counts move charge from anions to cations, so they compare only between sites with like neighbours, and to about 0.03 electron. In our tests an imbalance of under 0.2 electron followed the gradient poorly. In a few test crystals an s electron was worth about −19 mm/s of shift, and a p electron +1.", "The remaining notes are on the crystal's structure and ground state.", "Learned potentials relaxed some other structures of this formula and put them higher, and DFT didn't calculate them, so one may still be lower."]}, "run_times": {"this_property": ["r²SCAN single point with electric field gradients, 2 runs (16 atoms): 14 s (256 k-points) and 23 s (560 k-points) on 16 vCPUs (AMD EPYC).", "r²SCAN single point (16 atoms, 256 k-points): 28 s on 16 vCPUs (AMD EPYC).", "Together these used 17 vCPU-minutes."]}}